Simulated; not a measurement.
{"formula": "Sr9H14O2", "space_group": "P-3", "property": "orbital make-up of the electronic states", "method": {"name": "r²SCAN, with Löwdin's projections of the states", "program": "our DFT code", "known_error": "In our tests on 61 crystals, our DFT code and VASP agreed within 0.05 eV on a centre and 1 point on a share nine times in ten, but another choice of orbitals often changes a share by 10 to 60% of itself, and typically moves a centre by 0.1 eV, or by 0.3 for an early metal's d and 0.7 for a metal's p."}, "notes": ["Our DFT code projects the states on free atoms' orbitals, made orthogonal by Löwdin's method, and our own script averages over energy, so counts and shares are approximate.", "A shell's centre is the mean energy of the middle 80% of its filled states, over all its element's atoms, and its marks are the means around their 10% and 90% points. Its count includes its share of the bonds, so a formally empty shell has one too.", "What a shell has below the lowest energy that is counted, as in the 2s bands of N, O and F, is left out, so its count can be short.", "Energies are from the valence-band top, and states are counted down to −12 eV. A shell may have gaps between its marks, so its centre is a mean and needn't be a level. Weight in a distant band can pull a mark far out, and the centre too.", "The shares of the highest filled and the lowest empty state are means over any states that are degenerate with them. Those within 0.3 eV can differ, since a flatter band nearby can outweigh that state.", "The rest of the states lies in shells that aren't named, such as most elements' outer s, or in no orbital, as between the atoms. Most metals' empty p shells aren't projected on, so their neighbours' counts and shares take in part of that weight.", "The empty d shell of Sr is projected on for the shares, and not for the counts.", "The d shell of Sr is wide enough to take in part of the neighbours' states, so its weight in the filled states can be too high.", "The remaining notes are on the crystal's structure and ground state.", "The gap in r²SCAN is typically 20 to 30% too narrow, by our tests."], "structure": {"cell": {"a": 7.24, "c": 10.14}, "sites": [["Sr", "1a", 0, 0, 0], ["Sr", "2d", "1/3", "2/3", 0.0276], ["Sr", "6g", 0.0463, 0.3491, 0.3374], ["O", "2d", "1/3", "2/3", 0.2565], ["H", "2c", 0, 0, 0.2532], ["H", "6g", 0.0339, 0.6825, 0.9097], ["H", "6g", 0.0513, 0.3699, 0.5894]], "relaxed_in": "r²SCAN", "starting_structure": "a calculated one from the Alexandria database"}, "values": {"filled_shells": {"O 2p": {"electrons_per_atom": 5.4, "centre_eV": -1.03, "lower_mark_eV": -1.7, "upper_mark_eV": -0.6}, "H 1s": {"electrons_per_atom": 1.6, "centre_eV": -1.08, "lower_mark_eV": -2.2, "upper_mark_eV": -0.4}}, "shares_within_0.3_eV_of_the_valence_band_top_percent": {"H 1s": 65, "Sr 4d": 23, "O 2p": 10, "the rest": 3}, "shares_within_0.3_eV_of_the_conduction_band_bottom_percent": {"Sr 4d": 86, "O 2p": 3, "H 1s": 1, "the rest": 9}, "shares_of_the_highest_filled_state_percent": {"H 1s": 75, "Sr 4d": 19, "the rest": 6}, "shares_of_the_lowest_empty_state_percent": {"Sr 4d": 84, "O 2p": 6, "the rest": 9}}, "ground_state": {"method": "r²SCAN", "program": "our DFT code", "energy_above_hull_meV_per_atom": 45, "magnetic_order": "none"}, "run_times": {"this_property": ["Our DFT code, r²SCAN single point with density of states, 2 runs (25 atoms, 48 k-points, 486-point k-mesh for the density of states): 34 to 53 s each on 16 vCPUs (Intel Xeon).", "Of these, the runs added for the analysis of the shells (methods run: r²SCAN) used 14 vCPU-minutes.", "Of these, the runs added for the analysis of the band edges (methods run: r²SCAN) used 9.1 vCPU-minutes.", "A calculation may also rest on runs that weren't added for it."]}}